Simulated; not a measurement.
{"formula": "MgZnSe2", "space_group": "Pmn2_1", "property": "spontaneous polarisation and its reversal", "method": {"name": "r²SCAN+rVV10, by the Berry phase along a path from a relaxed non-polar structure, at 0 K", "program": "The DFT code, with our own scripts for that structure, the path, the branch and the barrier", "known_error": "In our tests on 22 ferroelectric phases, the polarisation at 0 K was typically 28% from the one measured at finite temperature and usually too high, by half or more in all five with barriers under 5 meV per atom. At worst it was 6.6 times the measured one in SrBi₂Ta₂O₉ and 3.5 times in Sn₂P₂S₆, or 1.9 and 2.3 times other published values, which we took up only after seeing those misses. No measurement tests the barrier or the field."}, "notes": ["The polarisation is the change from the reference, a non-polar structure halfway to the reversed crystal, on the one branch that the Berry phase follows over 7 points of a path from there to the crystal, which are interpolated and not relaxed. It is the charge that this route carries, and one that moves other atoms, or turns whole molecules, can give another size or the opposite sign.", "The reference was relaxed with its symmetry held, and is given with its own axes, origin and order of sites.", "The shifts of the crystal's sites run from the reference to the crystal, and are measured from the mean of the Se atoms.", "The reference is the top of the path. Another route could be easier.", "The ideal field comes from the path's steepest slope of the energy against the polarisation, with the whole crystal turning over at once. Real crystals switch at far lower fields, by moving the walls between domains, if they don't break down first.", "Of four far references that were found, DFT was given only the two that a learned potential, PET-OMat, chose after relaxing each itself. No value here is the potential's.", "The remaining notes are on the crystal's structure and ground state.", "The gap in r²SCAN+rVV10 is typically 20 to 30% too narrow, by our tests."], "caution": "Some of these results are doubtful; see the notes after them.", "structure": {"cell": {"a": 4.079, "b": 7.131, "c": 6.657}, "sites": [["Mg", "2a", 0, 0.0864, 0], ["Zn", "2a", 0, 0.4209, 0.499], ["Se", "2a", 0, 0.0958, 0.6168], ["Se", "2a", 0, 0.4262, 0.129]], "relaxed_in": "r²SCAN+rVV10", "starting_structure": "a calculated one from the Alexandria database"}, "values": {"spontaneous_polarisation_μC_per_cm2": 54.2, "switching_barrier_upper_bound_meV_per_atom": 119, "polar_well_depth_upper_bound_meV_per_atom": 119, "ideal_switching_field_upper_bound_MV_per_cm": 29.3, "its_components_along_the_axes_μC_per_cm2": {"c": -54.2}, "quanta_between_branches_μC_per_cm2": {"c": 55.1}, "shifts_along_the_polarisation_Å": {"Mg": 0.82, "Zn": 0.83, "Se1": 0.04, "Se2": -0.04}, "reference_band_gap_eV": 0.91, "reference_energy_above_the_crystal_meV_per_atom": 119, "reference_structure": {"space_group": "Pmmn", "origin_choice": 2, "cell": {"a": 4.284, "b": 5.72, "c": 7.577}, "sites": [["Mg", "2a", 0.25, 0.25, 0.0878], ["Zn", "2b", 0.25, 0.75, 0.4179], ["Se", "2a", 0.25, 0.25, 0.4269], ["Se", "2b", 0.25, 0.75, 0.096]]}}, "ground_state": {"method": "r²SCAN+rVV10", "program": "dft", "energy_above_hull_meV_per_atom": 27, "magnetic_order": "none"}, "notes_on_the_results": {"notes": ["The path has a gap at every point that was calculated.", "The search went on to far references, which take a large shear, or a shift of over 1.2 Å for some atom or 0.56 Å as a root mean square. Their paths' values are printed only for comparison, since a real crystal may well not switch by so long a route.", "A far one, in space group Pnnm, lies 142 meV per atom above the crystal. Its unrelaxed path's barrier is 171 meV per atom, and it carries 56.0 μC/cm².", "A far one, in space group P4/mmm, lies 130 meV per atom above the crystal. It gives no polarisation, since it has no gap, or one under 0.15 eV, in r²SCAN+rVV10 (whose gaps are usually too narrow)."]}, "run_times": {"this_property": ["r²SCAN+rVV10 relaxation, 5 runs (8 atoms): from 8 s (54 k-points, 2 steps) to 19 s (54 k-points, 11 steps) on 4 vCPUs (AMD EPYC), summing to 77 s.", "r²SCAN+rVV10 relaxation (8 atoms, 250 k-points, 4 steps): 5 s on 16 vCPUs (AMD EPYC).", "r²SCAN+rVV10 single point, 3 runs (8 atoms): from 12 s (210 k-points) to 12 s (588 k-points) on 4 vCPUs (AMD EPYC), summing to 36 s.", "r²SCAN+rVV10 single point with band energies (8 atoms, 120 k-points, bands at 150 k-points): 6 s on 16 vCPUs (AMD EPYC).", "r²SCAN+rVV10 single point with band energies, 3 runs (8 atoms): from 8 s (120 k-points, bands at 4 k-points) to 11 s (54 k-points, bands at 87 k-points) on 4 vCPUs (AMD EPYC), summing to 27 s.", "r²SCAN+rVV10 single point with Berry-phase polarisation, 17 runs (8 atoms): from 39 s to 63 s (both of those: 240 k-points) on 4 vCPUs (AMD EPYC), summing to 15 min.", "The learned potential PET-OMat, screening of polarisation-switching paths (8 atoms, 4 paths): 17 s on 4 vCPUs (AMD EPYC).", "Together these used 75 vCPU-minutes."]}}